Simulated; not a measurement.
{"formula": "NaBC4N4", "space_group": "Fd-3m", "property": "spin–orbit splittings at the band edges", "method": {"name": "r²SCAN with spin–orbit coupling", "program": "dft", "known_error": "In our tests on 11 semiconductors with no atom heavier than tellurium, r²SCAN's split-off energies were typically 5% under the measured ones (in Carrier and Wei, arXiv:cond-mat/0403409), while its gaps are usually too narrow, and its spin splittings have had only one test against measurement (Sakano et al., arXiv:1205.3005)."}, "notes": ["The bands, and so the gap, were made self-consistent with spin–orbit coupling, with no atom moved.", "The crystal has an inversion, which with time reversal keeps every level twofold, so no band's spins are split.", "The remaining notes are on the crystal's structure and ground state.", "The gap in r²SCAN is typically 20 to 30% too narrow, by our tests."], "structure": {"origin_choice": 2, "cell": {"a": 11.789}, "sites": [["Na", "8a", 0.125, 0.125, 0.125], ["B", "8b", 0.375, 0.375, 0.375], ["C", "32e", 0.2974, 0.2974, 0.2974], ["N", "32e", 0.241, 0.241, 0.241]], "relaxed_in": "r²SCAN", "starting_structure": "a measured one from the Crystallography Open Database"}, "values": {"r²SCAN_gap_without_the_coupling_eV": 7.06, "r²SCAN_gap_with_the_coupling_eV": 7.05, "valence_top_at": "L", "conduction_bottom_at": "Γ", "valence_spin_splitting_meV": 0, "valence_spin_splitting_coefficient_α_eV_Å": 0, "conduction_split_off_energy_eV": 0.01, "conduction_spin_splitting_meV": 0, "conduction_spin_splitting_coefficient_α_eV_Å": 0}, "ground_state": {"method": "r²SCAN", "program": "dft", "energy_above_hull_meV_per_atom": 437, "magnetic_order": "none"}, "notes_on_the_results": {"notes": ["Without the coupling, the conduction edge at Γ is a threefold level. With it, the edge there is twofold, counting spins, and a fourfold level lies 9.5 meV higher, which is the split-off energy.", "Without the coupling, the valence edge isn't a threefold level that lies clear of the other bands, so it gets no split-off energy."]}, "run_times": {"this_property": ["r²SCAN+SOC single point with band energies (20 atoms, 3×3×3 k-mesh, with a search for the band edges over many further k-points): 8 s on 16 vCPUs (AMD EPYC)."]}}